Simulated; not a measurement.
{"formula": "C4H6CdO6", "space_group": "P-1", "property": "spin–orbit splittings at the band edges", "method": {"name": "r²SCAN with spin–orbit coupling", "program": "dft", "known_error": "In our tests on 11 semiconductors with no atom heavier than tellurium, r²SCAN's split-off energies were typically 5% under the measured ones (in Carrier and Wei, arXiv:cond-mat/0403409), while its gaps are usually too narrow, and its spin splittings have had only one test against measurement (Sakano et al., arXiv:1205.3005)."}, "notes": ["The bands, and so the gap, were made self-consistent with spin–orbit coupling, with no atom moved.", "The crystal has an inversion, which with time reversal keeps every level twofold, so no band's spins are split.", "Coordinates of k are in the reciprocal axes of the conventional cell.", "The remaining notes are on the crystal's structure and ground state.", "The gap in r²SCAN+rVV10 is typically 20 to 30% too narrow, by our tests."], "structure": {"cell": {"a": 6.531, "b": 7.634, "c": 7.623, "alpha": 69.29, "beta": 90.03, "gamma": 68.73}, "sites": [["Cd", "2i", 0.1564, 0.3216, 0.3915], ["H", "2i", 0.146, 0.7795, 0.028], ["H", "2i", 0.167, 0.7858, 0.7227], ["H", "2i", 0.2385, 0.5496, 0.8503], ["H", "2i", 0.4342, 0.832, 0.4088], ["H", "2i", 0.4224, 0.6433, 0.5741], ["H", "2i", 0.4869, 0.2046, 0.8526], ["C", "2i", 0.0344, 0.9044, 0.0619], ["C", "2i", 0.0438, 0.1528, 0.7521], ["C", "2i", 0.3551, 0.1883, 0.1188], ["C", "2i", 0.4658, 0.0989, 0.9834], ["O", "2i", -0.0176, 0.6616, 0.3302], ["O", "2i", 0.1376, 0.0263, 0.6789], ["O", "2i", 0.1884, 0.652, 0.7189], ["O", "2i", 0.2906, 0.3777, 0.0749], ["O", "2i", 0.324, 0.0755, 0.2756], ["O", "2i", 0.48, 0.3128, 0.5129]], "relaxed_in": "r²SCAN+rVV10", "starting_structure": "a measured one from the Crystallography Open Database"}, "values": {"r²SCAN_gap_without_the_coupling_eV": 3.16, "r²SCAN_gap_with_the_coupling_eV": 3.16, "valence_top_at": "near k = (0.08, −0.17, 0.25)", "conduction_bottom_at": "zone-boundary point k = (0, 0, 0.5)", "valence_spin_splitting_meV": 0, "valence_spin_splitting_coefficient_α_eV_Å": 0, "conduction_spin_splitting_meV": 0, "conduction_spin_splitting_coefficient_α_eV_Å": 0}, "ground_state": {"method": "r²SCAN+rVV10", "program": "dft", "energy_above_hull_meV_per_atom": 127, "magnetic_order": "none"}, "notes_on_the_results": {"notes": ["Without the coupling, neither edge is a threefold level that lies clear of the other bands, so no split-off energy is given.", "The remaining notes are on the crystal's structure and ground state.", "Its volume ends 6% smaller than in the measured structure from which it began. The calculation leaves out thermal and zero-point expansion."]}, "run_times": {"this_property": ["r²SCAN single point, 2 runs (34 atoms): 6 s (36 k-points) and 16 s (120 k-points) on 16 vCPUs (AMD EPYC).", "r²SCAN single point with band energies, 2 runs (34 atoms, 36 k-points): 14 s (bands at 55 k-points) and 18 s (bands at 145 k-points) on 16 vCPUs (AMD EPYC).", "r²SCAN+SOC single point with band energies (34 atoms, 36 k-points, with a search for the band edges over many further k-points): 47 s on 16 vCPUs (AMD EPYC).", "Together these used 27 vCPU-minutes."]}}